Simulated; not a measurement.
{"formula": "SrCrN3", "space_group": "P2_1/m", "property": "magnetic ground state among collinear orders", "method": {"name": "r²SCAN", "program": "dft", "known_error": "On metals of V to Ni other than oxides and halides in our tests, it told rightly whether a magnet has a net moment or is an antiferromagnet in 82 of 96, made strong magnets' net moments 14% too large on average, and gave moments to 13 of 22 that have no magnetic order. Its competing phases and elements may have used any of our builds. Put on one zero, their energies agreed within 0.13 meV per atom in nine of ten, but about one magnetic run in fifty ended in another state."}, "notes": ["The moments are spins alone, and a site's is that within a sphere whose radius is about 0.4 of its atom's shortest bond.", "A label such as N1 counts that element's sites, in the structure's order.", "The polarisation is averaged over about 0.1 eV.", "Moments that are too large can reverse the polarisation's sign, as they do in iron.", "In our tests r²SCAN made most magnetic metals' net moments too large, a few by over half. A weak moment can be several times too large, and even a large one may not be real."], "caution": "Some of these results are doubtful; see the notes after them.", "values": {"magnetic_order": "ferromagnetic", "kind_of_order_is_decided_in_this_method": true, "net_moment_μB_per_formula_unit": 1.0, "magnetisation_T": 0.17, "site_moments_μB": {"Cr": 1.09, "N1": -0.16, "N2": -0.07, "N3": -0.09}, "spin_polarisation_at_fermi_level_percent": 98, "list_of_orders": [{"order": "parallel spins", "energy_meV_per_magnetic_atom": 0}, {"order": "spins opposed in none of the Cr–Cr pairs at 3.55 Å, all at 5.03 Å and all at 6.18 Å", "energy_meV_per_magnetic_atom": 5.3}, {"order": "spins opposed in 1/4 of the Cr–Cr pairs at 3.55 Å, 1/4 at 5.03 Å and half at 6.18 Å", "energy_meV_per_magnetic_atom": 42}, {"order": "spins opposed in half of the Cr–Cr pairs at 3.55 Å, half at 5.03 Å and none at 6.18 Å (0.8 μB on Cr)", "energy_meV_per_magnetic_atom": 73}, {"order": "spins opposed in all of the Cr–Cr pairs at 3.55 Å, all at 5.03 Å and none at 6.18 Å (0.6 μB on Cr)", "energy_meV_per_magnetic_atom": 125}]}, "structure": {"cell": {"a": 4.095, "b": 5.594, "c": 6.178, "beta": 104.11}, "sites": [["Sr", "2e", 0.383, 0.25, 0.7352], ["Cr", "2e", 0.0919, 0.25, 0.182], ["N", "2a", 0, 0, 0], ["N", "2e", 0.5102, 0.25, 0.3395], ["N", "2e", 0.8339, 0.25, 0.3939]], "relaxed_in": "r²SCAN", "starting_structure": "a calculated one from the Alexandria database"}, "ground_state": {"method": "r²SCAN", "program": "dft", "energy_above_hull_meV_per_atom": 116}, "notes_on_the_results": {"notes": ["By their coarse meshes of k-points, the list's energies can be several meV off.", "The pairs that N bridges at over 140° are Cr–N–Cr at 3.55 Å (180°).", "This is the lowest state found from 19 collinear starts. The list's distances and energies, per Cr, are from rougher runs with fewer k-points, on the structure relaxed from parallel spins. With the two compared states relaxed and with the full k-points, the best other state lies 4.9 meV per Cr higher. The list leaves out further states, from +75 up.", "The minority spin has a gap of 0.24 eV, with the Fermi level within 0.05 eV of its lower edge.", "The ground state's bands, in r²SCAN, touch or overlap only slightly, and that functional can close a real gap."]}}